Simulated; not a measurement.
{"formula": "Ba6TeS4", "space_group": "Cmcm", "property": "relaxed structure and formation energy", "method": {"name": "r²SCAN+rVV10", "program": "dft", "known_error": "On compounds with a large volume per atom in our tests, it missed measured formation enthalpies by 0.06 eV per atom and volumes by 1.7% on average. Its competing phases and elements may have used any of our builds. Put on one zero, their energies agreed within 0.13 meV per atom in nine of ten, but about one magnetic run in fifty ended in another state."}, "notes": ["A learned potential took the relaxation's first steps, and DFT finished it. No distortion of lower symmetry was looked for, except any that an order of spins or orbitals brings, so the crystal may be unstable against one.", "The states at the Fermi level are averaged over about 0.1 eV.", "A label such as Ba1 counts that element's sites, in the structure's order.", "The formation energy is relative to bcc Ba, trigonal Te and orthorhombic S₈.", "Our list of phases has no other structure of this formula, so none was compared."], "values": {"formation_energy_eV_per_atom": -2.127, "energy_above_hull_meV_per_atom": 38, "cohesive_energy_eV_per_atom": 4.69, "band_gap_eV": 0.0, "states_at_fermi_level_per_eV_per_atom": 0.33, "unenhanced_sommerfeld_coefficient_mJ_per_K2_per_mol_of_atoms": 0.78, "density_g_per_cm3": 4.54, "volume_Å3_per_atom": 35.9, "magnetic_order": "antiferromagnetic", "kind_of_order_is_decided_in_this_method": true, "net_moment_μB_per_formula_unit": 0.0, "formation_energy_with_spin_orbit_eV_per_atom": -2.126, "band_gap_with_spin_orbit_eV": 0.0, "states_at_fermi_level_with_spin_orbit_per_eV_per_atom": 0.33, "dimensions_of_bonding": 3, "is_polar": false, "nearest_neighbours_Å": {"Ba–S": 3.08, "Ba–Te": 3.51}, "neighbours": {"Ba1": "6 S (2 at 3.18 and 4 at 3.22 Å) [BaS₆ octahedron]", "Ba2": "2 S at 3.11 Å (140° apart) and 2 Te at 3.51 Å [BaS₂Te₂, with angles of 81, 105 and 140°]", "Ba3": "5 S (1 at 3.13 and 4 at 3.19 Å) and 1 Te at 4.27 Å [BaS₅Te octahedron, uneven bonds]", "Ba4": "3 S (1 at 3.08 and 2 at 3.13 Å) and 2 Te at 3.58 Å [BaS₃Te₂ square pyramid]", "Te": "8 Ba (2 at 3.51, 4 at 3.58 and 2 at 4.27 Å)", "S1 and S2": "6 Ba at 3.08 to 3.22 Å"}, "lowest_mixture_of_other_formulas": [{"formula": "BaS", "space_group": "Fm-3m", "share_of_atoms": 0.727, "formation_energy_eV_per_atom": -2.448, "structure_is_from": "the Materials Project"}, {"formula": "BaTe", "space_group": "Fm-3m", "share_of_atoms": 0.182, "formation_energy_eV_per_atom": -2.114, "structure_is_from": "the Materials Project"}, {"formula": "Ba", "share_of_atoms": 0.091}], "energy_above_that_mixture_meV_per_atom": 38}, "structure": {"cell": {"a": 4.577, "b": 14.937, "c": 23.106}, "sites": [["Ba", "4a", 0, 0, 0], ["Ba", "4c", 0, 0.1643, 0.25], ["Ba", "8f", 0, 0.2732, 0.5809], ["Ba", "8f", 0, 0.4605, 0.1589], ["Te", "4c", 0, 0.8423, 0.25], ["S", "8f", 0, 0.093, 0.1236], ["S", "8f", 0, 0.3624, 0.0416]], "relaxed_in": "r²SCAN+rVV10", "before_relaxation": {"source": "a calculated one from the Alexandria database", "space_group": "Cmcm", "cell": {"a": 4.621, "b": 15.11, "c": 23.397}, "sites": [["Ba", "4a", 0, 0, 0], ["Ba", "4c", 0, 0.1669, 0.25], ["Ba", "8f", 0, 0.2742, 0.5799], ["Ba", "8f", 0, 0.4611, 0.1586], ["Te", "4c", 0, 0.8432, 0.25], ["S", "8f", 0, 0.0933, 0.1239], ["S", "8f", 0, 0.3625, 0.0419]]}}, "notes_on_the_results": {"notes": ["The values with spin–orbit coupling rest on a further run, with no atom moved and the spins started along c. All the others leave it out. The coupling's change in the states at the Fermi level is only rough, above all near a band's edge, since its tetrahedra aren't corrected for the bands' curvature.", "The hull is built from a list of measured and predicted phases of these elements, in the same method. Most of those were relaxed by a learned potential and then loosely by DFT, which in a few left the potential's cell as it was. Unlike the crystal, the competing phases and elements weren't searched for opposed orders of spins that no one atom holds, which could lower some of them.", "The relaxed crystal is itself among the listed phases, one from Alexandria.", "Each spin is spread over several atoms or lies between them. The spin density's absolute value adds up to 0.86 μB per formula unit, and the moments within atomic spheres, without their signs, to 0.09. The state that counts as parallel spins has a net moment of 0.98 μB per formula unit. DFT often gives a metal weak moments that the real one lacks, so this one's may not be real.", "Another opposed order of its spins, which wasn't relaxed, may lie as low, and would have somewhat different moments and bands."]}, "run_times": {"relaxation_and_ground_state": ["The learned potential PET-MAD, first guess at the structure, which DFT may not use (22 atoms): 13 s on 4 vCPUs (AMD EPYC).", "r²SCAN+rVV10 single point, 13 runs: from 10 s (22 atoms, 15 k-points, spin-polarised) to 6.2 min (44 atoms, 80 k-points, spin-polarised) on 16 vCPUs, summing to 22 min.", "r²SCAN+rVV10 single point, 13 runs (spin-polarised, light settings): from 52 s (22 atoms, 20 k-points) to 3.2 min (22 atoms, 24 k-points) on 4 vCPUs (Intel Xeon), summing to 21 min.", "r²SCAN+rVV10 relaxation, 5 runs: from 36 s (22 atoms, 54 k-points, 5 steps) to 24 min (44 atoms, 80 k-points, spin-polarised, 4 steps) on 16 vCPUs, summing to 27 min.", "r²SCAN+rVV10 single point with band energies (44 atoms, 80 k-points, bands at 78 k-points, spin-polarised): 3.7 min on 16 vCPUs (Intel Xeon).", "r²SCAN+rVV10 single point with density of states (44 atoms, 16 k-points, 128-point k-mesh for the density of states, spin-polarised): 4.2 min on 16 vCPUs (Intel Xeon).", "r²SCAN+rVV10+SOC single point with density of states (44 atoms, 16 k-points, 128-point k-mesh for the density of states): 2.9 h on 16 vCPUs (Intel Xeon).", "Together these used 62 vCPU-hours."]}}